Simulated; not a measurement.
{"formula": "RuPS", "space_group": "P2_1/c", "property": "electronic permittivity and Born charges", "method": {"name": "HSE06 perturbation theory, with the ions held, on the structure from r²SCAN", "program": "dft", "known_error": "In our tests of HSE06 on 19 crystals without moments, the electronic permittivity was typically 2% from the measured one, and at worst 35% too low."}, "notes": ["Those differ slightly, which adds to the error of any difference between the runs, and can by itself fail a check.", "The indices and the reflectance, at normal incidence, hold well below the gap and above the vibrations, and the polarisability is by Clausius and Mossotti's relation. A single permittivity is a mean over directions, and the single index and the reflectance follow from the mean electronic permittivity. The principal indices are listed lowest first, and the birefringence is their spread.", "Tensors have x along a and y in the plane of a and b, and a Born tensor is that of the atom at its site's listed position, with a row for each direction of the field.", "The structure's stability wasn't tested in HSE06."], "caution": "Some of these results are doubtful; see the notes after them.", "values": {"electronic_permittivity": 14.9, "refractive_index": 3.86, "principal_refractive_indices": [3.772, 3.802, 3.997], "birefringence": 0.225, "reflectance_below_the_gap": 0.346, "electronic_polarisability_Å3_per_formula_unit": 8.85, "electronic_permittivity_tensor": [[14.8, 0, 0.7], [0, 14.2, 0], [0.7, 0, 15.6]], "born_charges_e": [{"site": "Ru", "mean": -4.62, "tensor": [[-4.84, -0.2, -0.42], [0.43, -4.04, -0.38], [-0.24, 0.13, -4.98]]}, {"site": "P", "mean": 2.91, "tensor": [[2.93, 0.33, 0.45], [0.32, 2.64, -0.36], [-0.12, -0.2, 3.17]]}, {"site": "S", "mean": 1.71, "tensor": [[1.92, -0.07, -0.02], [0.15, 1.41, -0.19], [0.36, -0.15, 1.82]]}]}, "structure": {"cell": {"a": 5.747, "b": 5.772, "c": 5.812, "beta": 110.7}, "sites": [["Ru", "4e", 0.226, 0.0023, 0.2073], ["P", "4e", 0.3489, 0.1216, 0.6278], ["S", "4e", 0.1646, 0.6211, 0.309]], "relaxed_in": "r²SCAN", "starting_structure": "a calculated one from the Materials Project"}, "ground_state": {"method": "r²SCAN", "program": "dft", "energy_above_hull_meV_per_atom": 92, "magnetic_order": "none"}, "notes_on_the_results": {"notes": ["Where the gap without exact exchange is narrow or closed, as it is here, HSE06's electronic permittivity can be far off.", "The remaining notes are on the crystal's structure and ground state.", "The crystal lies 92 meV per atom above another structure of this formula, one from our own calculations in space group P2_1/c too but with its atoms arranged differently.", "At its size, the gap in r²SCAN is typically 20 to 40% too narrow, by our tests, and can be under half the real one."]}, "run_times": {"this_property": ["HSE06 single point (12 atoms, 48 k-points): 19 s on 16 vCPUs (AMD EPYC).", "HSE06 DFPT permittivity and Born charges with their ground state (12 atoms, 48 k-points): 18 min on 16 vCPUs (AMD EPYC).", "HSE06 DFPT permittivity and Born charges with their ground state (12 atoms, 180 k-points): 36 min on 32 vCPUs (AMD EPYC).", "r²SCAN DFPT permittivity and Born charges with their ground state (12 atoms, 48 k-points): 60 s on 16 vCPUs (AMD EPYC).", "r²SCAN DFPT permittivity and Born charges with their ground state (12 atoms, 150 k-points, further k-points of its own for the field's response): 31 s on 16 vCPUs (AMD EPYC).", "Together these used 24 vCPU-hours."]}}